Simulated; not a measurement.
{"film": "amorphous In–Ga oxide (In:Ga = 1:2)", "defect": "one added F", "series": "Added F atoms in amorphous In–Ga oxide (In:Ga = 1:2), from site to site", "method": "Plane-wave PAW DFT in our DFT code, at the one k-point (¼, ¼, ¼) and at the film's own fixed lattice. r²SCAN found the structures, with the middle of a smooth cutoff at 330 eV in the searches and then at 540 eV. HSE06, DD-PBE0 and HISS are single points at those structures, at 510 eV. DD-PBE0 has 1/ε∞ = 0.284 of exact exchange, by the film's calculated ε∞, and HISS is a double range-separated hybrid. An even number of electrons was relaxed without spin, and then tested for a lower magnetic state in r²SCAN, but not in the hybrids. \"HSE06, relaxed\" is no single point, but has each structure converged again in HSE06. At each charge DFT relaxed starting structures about the site. Where a first round of those gave a form of the wanted sort, with an even number of electrons, a learned potential proposed more. The lowest form of that sort was taken, which needn't be the lowest in the cell. Where hops were searched, it then settled, step by step, into any lower minimum that it reaches with its charge kept, either over less than 0.2 eV or, if that minimum is no hop away, by a way no higher than its lowest hop. The film wasn't annealed about it. Only the ion F⁻ was searched, between the film's atoms or in the place of an O that it pushes out. The first starts lay within about 3.5 Å of the chosen O, and were followed wherever they relaxed to. A formation energy has the Fermi level at the same method's conduction edge, counts F from ½F₂ at rest, and has Kumagai and Oba's correction for a charge's images. The edges are from a 2×2×2 mesh through Γ. Electrons that spread over more than a quarter of the atoms are the band's, and give no value. Atoms' charges and spins, lengths and harmonic wavenumbers are r²SCAN's, the last with all but the defect's own atoms held. A free energy adds the ideal gases, those atoms' modes and an O₂'s spin states, less the chosen O's three modes for each O of the film that those atoms include or replace, and no other change in the film's vibrations or edges. To see whether the glass itself had relaxed, each of r²SCAN's forms was undone and relaxed, which can miss a gain. A form one hop away wasn't, and may include one. It's the end of a hop that was recorded, and others may end lower. In, Ga and Zn count as bonded to O, F or N within 2.65, 2.35 and 2.5 Å, and to Cl within 0.35 more. Two anions are bonded within 2.1 Å, or 2.3 with Cl. A metal's count of O leaves out an added O₂. Its bond to O is broken or made if it passes that length by 0.15 Å on both sides. Coordinates are in Å from the middle of the defect's anions, or from the O that has most of a lone hole, as are a form's distances to the chosen site and to other forms. The film's change leaves out any atom that is added or taken out, with its bonds.", "film's_making": "The film is modelled by 8 cubic, periodic and stoichiometric cells of 180 atoms, with no surface and no hydrogen of their own. A learned potential cooled each from a melt, at 10 K/ps from 1,900 to 700 K, at no pressure. r²SCAN relaxed the cells to zero pressure, though a cube keeps a shear stress of about 1 GPa, and aged them: it put a vacancy (neutral, and +2) or a proton at each O, or a hydride beside each metal atom, relaxed, undid that and relaxed again, and kept any form that was over 0.04 eV lower with no O–O or metal–metal bond. A wider search can still find lower ones. A sputtered or ALD film isn't made so, and its structure may differ.", "known_errors": "At 30 sites of ten such defects in three compositions, r²SCAN's search was repeated with up to twice the starts and other random shakes. Of their 55 forms, 51 kept their energy within 0.05 eV. The other four differed by 0.3 to 0.5 eV (20 to 35% of r²SCAN's mean gap), two each way, so a search can miss a lower form. In cells four times as large, relaxed again in r²SCAN at the lower cutoff and with no new search, 55 formation energies moved by 0.13 eV, and 39 levels by 0.12 (root mean squares; both about 9% of that gap). Those of charged added O, of two holes and of two trapped electrons moved by up to 0.5. At the same structures, 16 r²SCAN levels differed in VASP by 0.04 eV, and 47 formation energies by 0.08 (root mean squares; 3 and 6% of that gap).", "lab_check": "No energy or level of this defect in an amorphous film was compared with a measurement, so those and their trends with composition are unchecked. In crystals, the enthalpies of making ZnF₂ and GaF₃ from their metals' oxides and F₂, with O₂ given off, were compared with measured ones, at 298 K and with r²SCAN's harmonic modes. HSE06's were 2.5% off (0.05 eV for each F; a root mean square), within our bar of 0.2 eV, r²SCAN's and DD-PBE0's 3%, and HISS's 6%. HSE06's gap of amorphous InGaZnO₄ is 21% under measured ones, and DD-PBE0's and HISS's are 8 to 9% over.", "cell": {"atoms": "In24 Ga48 O108", "side_Å": 13.18, "film's_density_g/cm³": 5.82}, "site": "cell 8, site 115, an O that was chosen at random, apart from its cell's others", "cell's_gap_eV": {"r²SCAN": 1.74, "HSE06": 2.8, "DD-PBE0": 3.84, "HISS": 3.78, "HSE06, relaxed": 2.84}, "calculated_static_permittivity_in_the_correction": 12.8, "charges": [{"charge": "−1", "starting_structures": "45", "it_is": "a fluoride ion", "its_anions": [{"atom": "F", "its_metals_(and_how_many_O_each_has)": "Ga at 2.01 Å (4 O), In at 2.21 Å (5 O), In at 2.30 Å (5 O)", "Bader_charge_e": -0.79}], "from_the_chosen_site_Å": 3.08, "film's_change": {"furthest_move": "O by 1.72 Å", "move_over_0.5_Å": "1 O", "bonds_broken": "1 In–O", "bonds_made": "1 Ga–O"}, "atoms_within_3.5_Å_xyz": "F 0.00 0.00 0.00; Ga 0.11 -0.91 -1.78; In 0.86 -0.62 1.94; In -2.03 -0.14 1.06; O -1.01 0.50 -2.27; O -0.89 -1.73 1.75; O 1.72 -1.75 -1.26; O 2.51 0.46 1.26; O -0.70 0.89 2.68; O -2.46 1.65 0.16; O -0.95 -2.42 -1.50; O 1.43 2.87 -0.69; O 2.13 -2.29 1.17; Ga -2.21 1.90 -1.73; In 3.28 -0.85 -0.22", "its_own_atoms'_wavenumbers_cm⁻¹": [396, 277, 251], "formation_energy_eV": {"r²SCAN": -3.5, "HSE06": -3.39, "DD-PBE0": -3.87, "HISS": -3.92, "HSE06, relaxed": -3.42}, "of_which_the_images'_correction_in_r²SCAN_eV": 0.12, "to_add_for_a_free_energy_eV": {"against": "1 bar of F₂", "100 °C": 0.34, "250 °C": 0.46}}], "notes": ["At charge −1, the film doesn't go back once the defect is undone, but in r²SCAN stays 0.33 eV over where it began."], "note_on_the_runs": "A run of rough relaxations has up to four, with the time of all and the steps of the longest.", "run_times": ["rough r²SCAN relaxations of a search, in our DFT code, 13 runs (180 to 181 atoms): 157 to 926 s each on 4 vCPUs (AMD EPYC, Intel Xeon).", "relaxations with a learned potential, and not DFT (181 atoms): 8 s on one shared H100.", "r²SCAN relaxation and single point, in our DFT code, 3 runs (180 to 181 atoms): 222 to 323 s each on 8 vCPUs (AMD EPYC).", "single points in HSE06, DD-PBE0, HISS, with the search for lower states, in our DFT code (181 atoms): 1,096 s on 16 vCPUs (AMD EPYC).", "HSE06 relaxation and single point, in our DFT code (181 atoms): 662 s on 16 vCPUs (AMD EPYC).", "r²SCAN force constants by finite differences, in our DFT code, 2 runs (180 to 181 atoms): 197 to 203 s each on 8 vCPUs (AMD EPYC).", "the molecule F₂ in each method, with its modes, in our DFT code (2 atoms): 392 s on 8 vCPUs (Intel Xeon).", "rough r²SCAN relaxations of a search, in our DFT code (180 atoms): 70 s on 8 vCPUs (AMD EPYC).", "single points in HSE06, DD-PBE0, HISS, with the search for lower states, in our DFT code (180 atoms): 38 s on one H200.", "HSE06 relaxation and single point, in our DFT code (180 atoms): 19 s on one H200.", "single points in r²SCAN, HSE06, DD-PBE0, HISS, with the search for lower states, in our DFT code (180 atoms): 131 s on one H200.", "single points in HSE06, with the search for lower states, in our DFT code (180 atoms): 2,797 s on 32 vCPUs (Intel Xeon)."]}